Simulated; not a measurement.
{"series": "A free film of a compound in the phase monoclinic (P2₁/c) with (100) faces, 5 layers of cations thick, at its crystal's own lattice, bare", "what_changes": "the compound", "about": "These values are gathered from the members' own records, and the series may have further members that aren't given here. A pair of members is compared in the methods that have both. The methods disagree on it if two put it in opposite orders, each by more than any stated margin, and it's otherwise too close to tell if one is within that margin. Signs are counted likewise. A percentage is null where the mean size is within the margin. Agreement between methods doesn't show that they're right.", "quantities": [{"quantity": "the mean surface energy of its two faces, in J/m²", "methods_and_checks": ["Single points, in VASP unless another code is named, on r²SCAN+rVV10 structures that the learned potential PET-MAD searched, at 0 K with static nuclei. One-shot HSE06 is HSE06's energy and levels on r²SCAN+rVV10's orbitals, without self-consistency. r²SCAN+rVV10's bare surface energies, as means over Wulff shapes, against 17 measured on oxides, nearly all by calorimetry on powders: 28% off on average (our mark is 25%), and 7 are too large in size; the changes between them are 79% off (mark 50%), and 37 of 49 go the right way. This missed our marks. The measurements disagree too: monoclinic ZrO2 has 3.45 J/m² by its heat of solution (Radha et al., 2009), and 1.93 by that of adsorbing water (Drazin and Castro, 2015). r²SCAN+rVV10's shifts of the outer atoms, against 18 from diffraction on TiO2, Al2O3, MgO and ZnO: 64% off on average (our mark is 40%), and 12 are too large in size; 16 of 18 have the right sign. This missed our marks. A search with twice the effort, from another seed, found a lower form, by over 0.02 J/m², in 0 of 40 bare films that keep their phase. The largest gain was 0.00 J/m², or 0% of their mean surface energy. The records give the forms so found, but a film with no such start may have missed as much."], "members": [{"member": "HfO2", "note": "Its cut leaves two unlike faces.", "r²SCAN+rVV10": 2.427, "r²SCAN": 2.184, "PBEsol": 2.038, "LDA": 2.293, "one-shot HSE06": 2.042, "HSE06": 2.037}, {"member": "ZrO2", "note": "Its cut leaves two unlike faces.", "r²SCAN+rVV10": 2.177, "r²SCAN": 1.952, "PBEsol": 1.831, "LDA": 2.087, "one-shot HSE06": 1.852, "HSE06": 1.849}, {"member": "Hf0.5Zr0.5O2", "note": "Its cut leaves two unlike faces.", "r²SCAN+rVV10": 2.285, "r²SCAN": 2.052, "PBEsol": 1.921, "LDA": 2.175, "one-shot HSE06": 1.935, "HSE06": 1.931}], "agreement": {"margin": 0.02, "all methods": {"on_each_member's_sign": {"agree": 3, "disagree": 0}, "on_each_pair's_order": {"agree": 3, "disagree": 0}}, "r²SCAN against r²SCAN+rVV10": {"on_each_member's_sign": {"agree": 3, "disagree": 0}, "on_each_pair's_order": {"agree": 3, "disagree": 0}, "mean_difference": -0.234, "mean_absolute_difference_as_percent_of_the_mean_size": 10.2, "mean_absolute_difference_in_changes_between_members_as_percent_of_their_mean_size": 7.2}, "PBEsol against r²SCAN+rVV10": {"on_each_member's_sign": {"agree": 3, "disagree": 0}, "on_each_pair's_order": {"agree": 3, "disagree": 0}, "mean_difference": -0.366, "mean_absolute_difference_as_percent_of_the_mean_size": 16.0, "mean_absolute_difference_in_changes_between_members_as_percent_of_their_mean_size": 17.2}, "LDA against r²SCAN+rVV10": {"on_each_member's_sign": {"agree": 3, "disagree": 0}, "on_each_pair's_order": {"agree": 3, "disagree": 0}, "mean_difference": -0.111, "mean_absolute_difference_as_percent_of_the_mean_size": 4.8, "mean_absolute_difference_in_changes_between_members_as_percent_of_their_mean_size": 17.6}, "one-shot HSE06 against r²SCAN+rVV10": {"on_each_member's_sign": {"agree": 3, "disagree": 0}, "on_each_pair's_order": {"agree": 3, "disagree": 0}, "mean_difference": -0.353, "mean_absolute_difference_as_percent_of_the_mean_size": 15.4, "mean_absolute_difference_in_changes_between_members_as_percent_of_their_mean_size": 24.0}, "HSE06 against r²SCAN+rVV10": {"on_each_member's_sign": {"agree": 3, "disagree": 0}, "on_each_pair's_order": {"agree": 3, "disagree": 0}, "mean_difference": -0.357, "mean_absolute_difference_as_percent_of_the_mean_size": 15.6, "mean_absolute_difference_in_changes_between_members_as_percent_of_their_mean_size": 24.8}}}, {"quantity": "the film's energy over the compound's usual crystal, in meV per cation", "methods_and_checks": ["Single points, in VASP unless another code is named, on r²SCAN+rVV10 structures that the learned potential PET-MAD searched, at 0 K with static nuclei. One-shot HSE06 is HSE06's energy and levels on r²SCAN+rVV10's orbitals, without self-consistency. r²SCAN+rVV10's bare surface energies, as means over Wulff shapes, against 17 measured on oxides, nearly all by calorimetry on powders: 28% off on average (our mark is 25%), and 7 are too large in size; the changes between them are 79% off (mark 50%), and 37 of 49 go the right way. This missed our marks. The measurements disagree too: monoclinic ZrO2 has 3.45 J/m² by its heat of solution (Radha et al., 2009), and 1.93 by that of adsorbing water (Drazin and Castro, 2015). r²SCAN+rVV10's shifts of the outer atoms, against 18 from diffraction on TiO2, Al2O3, MgO and ZnO: 64% off on average (our mark is 40%), and 12 are too large in size; 16 of 18 have the right sign. This missed our marks. A search with twice the effort, from another seed, found a lower form, by over 0.02 J/m², in 0 of 40 bare films that keep their phase. The largest gain was 0.00 J/m², or 0% of their mean surface energy. The records give the forms so found, but a film with no such start may have missed as much."], "members": [{"member": "HfO2", "note": "Its cut leaves two unlike faces.", "r²SCAN+rVV10": 824.1, "r²SCAN": 741.5, "PBEsol": 692.2, "LDA": 778.7, "one-shot HSE06": 693.6, "HSE06": 691.8}, {"member": "ZrO2", "note": "Its cut leaves two unlike faces.", "r²SCAN+rVV10": 752.5, "r²SCAN": 674.9, "PBEsol": 633.0, "LDA": 721.4, "one-shot HSE06": 640.3, "HSE06": 639.3}, {"member": "Hf0.5Zr0.5O2", "note": "Its cut leaves two unlike faces.", "r²SCAN+rVV10": 782.8, "r²SCAN": 702.9, "PBEsol": 658.1, "LDA": 745.2, "one-shot HSE06": 663.0, "HSE06": 661.5}], "agreement": {"margin": 3.0, "all methods": {"on_each_member's_sign": {"agree": 3, "disagree": 0}, "on_each_pair's_order": {"agree": 3, "disagree": 0}}, "r²SCAN against r²SCAN+rVV10": {"on_each_member's_sign": {"agree": 3, "disagree": 0}, "on_each_pair's_order": {"agree": 3, "disagree": 0}, "mean_difference": -80.0, "mean_absolute_difference_as_percent_of_the_mean_size": 10.2, "mean_absolute_difference_in_changes_between_members_as_percent_of_their_mean_size": 7.0}, "PBEsol against r²SCAN+rVV10": {"on_each_member's_sign": {"agree": 3, "disagree": 0}, "on_each_pair's_order": {"agree": 3, "disagree": 0}, "mean_difference": -125.0, "mean_absolute_difference_as_percent_of_the_mean_size": 15.9, "mean_absolute_difference_in_changes_between_members_as_percent_of_their_mean_size": 17.3}, "LDA against r²SCAN+rVV10": {"on_each_member's_sign": {"agree": 3, "disagree": 0}, "on_each_pair's_order": {"agree": 3, "disagree": 0}, "mean_difference": -38.0, "mean_absolute_difference_as_percent_of_the_mean_size": 4.8, "mean_absolute_difference_in_changes_between_members_as_percent_of_their_mean_size": 20.0}, "one-shot HSE06 against r²SCAN+rVV10": {"on_each_member's_sign": {"agree": 3, "disagree": 0}, "on_each_pair's_order": {"agree": 3, "disagree": 0}, "mean_difference": -121.0, "mean_absolute_difference_as_percent_of_the_mean_size": 15.4, "mean_absolute_difference_in_changes_between_members_as_percent_of_their_mean_size": 25.6}, "HSE06 against r²SCAN+rVV10": {"on_each_member's_sign": {"agree": 3, "disagree": 0}, "on_each_pair's_order": {"agree": 3, "disagree": 0}, "mean_difference": -122.0, "mean_absolute_difference_as_percent_of_the_mean_size": 15.5, "mean_absolute_difference_in_changes_between_members_as_percent_of_their_mean_size": 26.7}}}, {"quantity": "the film's gap, in eV", "methods_and_checks": ["Single points, in VASP unless another code is named, on r²SCAN+rVV10 structures that the learned potential PET-MAD searched, at 0 K with static nuclei. One-shot HSE06 is HSE06's energy and levels on r²SCAN+rVV10's orbitals, without self-consistency. The crystals' ionisation energies in HSE06, one-shot or self-consistent, against 9 from photoemission on oxides and GaN: 7% off on average (our mark is 10%), and 3 are too large in size; the changes between them are 71% off (mark 50%), and 24 of 27 go the right way. This missed our marks. A search with twice the effort, from another seed, found a lower form, by over 0.02 J/m², in 0 of 40 bare films that keep their phase. The largest gain was 0.00 J/m², or 0% of their mean surface energy. The records give the forms so found, but a film with no such start may have missed as much. One-shot gaps are wider than self-consistent ones by 10% in TiO2, 32% in CeO2, and within 5% of them in our other compounds that had both."], "members": [{"member": "HfO2", "note": "Its cut leaves two unlike faces.", "r²SCAN+rVV10": 4.24, "one-shot HSE06": 5.42, "HSE06": 5.31}, {"member": "ZrO2", "note": "Its cut leaves two unlike faces.", "r²SCAN+rVV10": 3.96, "one-shot HSE06": 5.14, "HSE06": 5.03}, {"member": "Hf0.5Zr0.5O2", "note": "Its cut leaves two unlike faces.", "r²SCAN+rVV10": 4.02, "one-shot HSE06": 5.22, "HSE06": 5.1}], "agreement": {"margin": 0.05, "all methods": {"on_each_member's_sign": {"agree": 3, "disagree": 0}, "on_each_pair's_order": {"agree": 3, "disagree": 0}}, "one-shot HSE06 against r²SCAN+rVV10": {"on_each_member's_sign": {"agree": 3, "disagree": 0}, "on_each_pair's_order": {"agree": 3, "disagree": 0}, "mean_difference": 1.19, "mean_absolute_difference_as_percent_of_the_mean_size": 29.1, "mean_absolute_difference_in_changes_between_members_as_percent_of_their_mean_size": 7.1}, "HSE06 against r²SCAN+rVV10": {"on_each_member's_sign": {"agree": 3, "disagree": 0}, "on_each_pair's_order": {"agree": 3, "disagree": 0}, "mean_difference": 1.07, "mean_absolute_difference_as_percent_of_the_mean_size": 26.4, "mean_absolute_difference_in_changes_between_members_as_percent_of_their_mean_size": 3.6}}}, {"quantity": "the crystal's ionisation energy through the film's faces, as their mean, in eV", "methods_and_checks": ["Single points, in VASP unless another code is named, on r²SCAN+rVV10 structures that the learned potential PET-MAD searched, at 0 K with static nuclei. One-shot HSE06 is HSE06's energy and levels on r²SCAN+rVV10's orbitals, without self-consistency. The crystals' ionisation energies in HSE06, one-shot or self-consistent, against 9 from photoemission on oxides and GaN: 7% off on average (our mark is 10%), and 3 are too large in size; the changes between them are 71% off (mark 50%), and 24 of 27 go the right way. This missed our marks. A search with twice the effort, from another seed, found a lower form, by over 0.02 J/m², in 0 of 40 bare films that keep their phase. The largest gain was 0.00 J/m², or 0% of their mean surface energy. The records give the forms so found, but a film with no such start may have missed as much. One-shot gaps are wider than self-consistent ones by 10% in TiO2, 32% in CeO2, and within 5% of them in our other compounds that had both."], "members": [{"member": "HfO2", "note": "Its cut leaves two unlike faces.", "r²SCAN+rVV10": 7.81, "one-shot HSE06": 8.55, "HSE06": 8.55}, {"member": "ZrO2", "note": "Its cut leaves two unlike faces.", "r²SCAN+rVV10": 7.64, "one-shot HSE06": 8.37, "HSE06": 8.37}, {"member": "Hf0.5Zr0.5O2", "note": "Its cut leaves two unlike faces.", "r²SCAN+rVV10": 7.72, "one-shot HSE06": 8.45, "HSE06": 8.45}], "agreement": {"margin": 0.05, "all methods": {"on_each_member's_sign": {"agree": 3, "disagree": 0}, "on_each_pair's_order": {"agree": 3, "disagree": 0}}, "one-shot HSE06 against r²SCAN+rVV10": {"on_each_member's_sign": {"agree": 3, "disagree": 0}, "on_each_pair's_order": {"agree": 3, "disagree": 0}, "mean_difference": 0.733, "mean_absolute_difference_as_percent_of_the_mean_size": 9.5, "mean_absolute_difference_in_changes_between_members_as_percent_of_their_mean_size": 5.9}, "HSE06 against r²SCAN+rVV10": {"on_each_member's_sign": {"agree": 3, "disagree": 0}, "on_each_pair's_order": {"agree": 3, "disagree": 0}, "mean_difference": 0.733, "mean_absolute_difference_as_percent_of_the_mean_size": 9.5, "mean_absolute_difference_in_changes_between_members_as_percent_of_their_mean_size": 5.9}}}, {"quantity": "the mean surface stress, in N/m", "methods_and_checks": ["Single points, in VASP unless another code is named, on r²SCAN+rVV10 structures that the learned potential PET-MAD searched, at 0 K with static nuclei. One-shot HSE06 is HSE06's energy and levels on r²SCAN+rVV10's orbitals, without self-consistency. It hasn't been checked against measurements. A search with twice the effort, from another seed, found a lower form, by over 0.02 J/m², in 0 of 40 bare films that keep their phase. The largest gain was 0.00 J/m², or 0% of their mean surface energy. The records give the forms so found, but a film with no such start may have missed as much."], "members": [{"member": "HfO2", "note": "Its cut leaves two unlike faces.", "r²SCAN+rVV10": 1.89}, {"member": "ZrO2", "note": "Its cut leaves two unlike faces.", "r²SCAN+rVV10": 1.57}, {"member": "Hf0.5Zr0.5O2", "note": "Its cut leaves two unlike faces.", "r²SCAN+rVV10": 1.71}]}]}